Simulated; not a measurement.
{"formula": "ZrTiNb3", "space_group": "Cmcm", "property": "Bader charges", "method": {"name": "r²SCAN, with Bader's analysis of the density", "program": "our DFT code", "known_error": "In our tests on over 100 crystals, our DFT code's and VASP's mean charges of an element differed by 0.01 e in the median, and by about 0.3 e at most, in perchlorates, where our DFT code's match a calculation with all the electrons."}, "notes": ["Sites are numbered by element in the order of the structure's list, and are given only where an element's atoms differ by 0.05 e or more.", "A Bader charge is not an oxidation state: in a salt it's usually smaller, and in an alloy it also counts how the atoms share the space.", "Our own script averages the atoms' charges, and gives any maximum of the density on a bond between two like atoms of a non-metal or metalloid to those atoms.", "Electrons between the atoms, as in an electride, count as an atom's unless the density has a maximum there."], "caution": "The crystal's structure or ground state is in some doubt; see the notes after the results.", "values": {"mean_charges_e": {"Zr": 0.66, "Ti": 0.8, "Nb": -0.49}, "charges_of_unlike_sites_e": {"Nb1": -0.39, "Nb2": -0.53, "Nb3": -0.54}, "mean_basin_volumes_Å3": {"Zr": 16.9, "Ti": 12.6, "Nb": 21.3}}, "structure": {"cell": {"a": 4.738, "b": 16.482, "c": 4.788}, "sites": [["Zr", "4c", 0, 0.0538, 0.25], ["Ti", "4c", 0, 0.2505, 0.25], ["Nb", "4c", 0, 0.4438, 0.25], ["Nb", "4c", 0, 0.6536, 0.25], ["Nb", "4c", 0, 0.8455, 0.25]], "relaxed_in": "r²SCAN", "starting_structure": "a calculated one from the Alexandria database"}, "ground_state": {"method": "r²SCAN", "program": "our DFT code", "energy_above_hull_meV_per_atom": 109, "magnetic_order": "antiferromagnetic"}, "notes_on_the_results": {"notes": ["The remaining notes are on the crystal's structure and ground state.", "DFT often gives a metal weak moments that the real one lacks, so this one's may not be real."]}, "run_times": {"this_property": ["Our DFT code, r²SCAN single point with Bader charges (10 atoms, 540 k-points, spin-polarised): 72 s on 16 vCPUs (AMD EPYC)."]}}